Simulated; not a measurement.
{"formula": "Ag2Nb3AsS6", "space_group": "Amm2", "property": "orbital make-up of the electronic states", "method": {"name": "r²SCAN, with Löwdin's projections of the states", "program": "our DFT code", "known_error": "In our tests on 61 crystals, our DFT code and VASP agreed within 0.05 eV on a centre and 1 point on a share nine times in ten, but another choice of orbitals often changes a share by 10 to 60% of itself, and typically moves a centre by 0.1 eV, or by 0.3 for an early metal's d and 0.7 for a metal's p."}, "notes": ["Our DFT code projects the states on free atoms' orbitals, made orthogonal by Löwdin's method, and our own script averages over energy, so counts and shares are approximate.", "A shell's centre is the mean energy of the middle 80% of its filled states, over all its element's atoms, and its marks are the means around their 10% and 90% points. Its count includes its share of the bonds, so a formally empty shell has one too.", "Energies are from the Fermi level, and states are counted down to −12 eV, or −17 for Nb 4d, As 4s, As 4p and S 3p. A shell may have gaps between its marks, so its centre is a mean and needn't be a level. Weight in a distant band can pull a mark far out, and the centre too.", "Densities of states are of both spins, and are converged to about 5%, except beside narrow peaks and in dips. Those at the Fermi level are averaged over about 0.1 eV, so beside a steep edge they take in its tail.", "The rest of the states lies in shells that aren't named, such as most elements' outer s, or in no orbital, as between the atoms. Most metals' empty p shells aren't projected on, so their neighbours' counts and shares take in part of that weight."], "values": {"filled_shells": {"Ag 4d": {"electrons_per_atom": 9.8, "centre_eV": -3.77, "lower_mark_eV": -4.9, "upper_mark_eV": -2.6}, "Nb 4d": {"electrons_per_atom": 4.1, "centre_eV": null, "lower_mark_eV": null, "upper_mark_eV": -0.3}, "As 4s": {"electrons_per_atom": 1.9, "centre_eV": -9.72, "lower_mark_eV": -12.2, "upper_mark_eV": -3.4}, "As 4p": {"electrons_per_atom": 3.5, "centre_eV": -2.12, "lower_mark_eV": -6.2, "upper_mark_eV": -0.2}, "S 3p": {"electrons_per_atom": 4.4, "centre_eV": -3.73, "lower_mark_eV": -5.8, "upper_mark_eV": -1.7}}, "states_at_the_fermi_level_per_eV_per_atom": 0.58, "mean_states_per_eV_per_atom_in_ranges_from_the_fermi_level": {"−1.5 to 0 eV": 0.47, "−0.3 to 0 eV": 0.76, "0 to 0.3 eV": 0.4, "0 to 1.5 eV": 0.11}, "shares_at_the_fermi_level_percent": {"Nb 4d": 47, "As 4p": 22, "S 3p": 17, "Ag 4d": 7, "the rest": 7}, "states_at_the_fermi_level_per_eV_per_atom_of_its_element": {"Ag 4d": 0.25, "Nb 4d": 1.09, "As 4s": 0.027, "As 4p": 1.52, "S 3p": 0.2}}, "structure": {"cell": {"a": 8.105, "b": 9.904, "c": 5.756}, "sites": [["Ag", "4d", 0, 0.1733, 0], ["Nb", "2b", 0.5, 0, 0.0492], ["Nb", "4e", 0.5, 0.1669, 0.5564], ["As", "2a", 0, 0, 0.366], ["S", "4c", 0.3104, 0, 0.382], ["S", "8f", 0.3054, 0.1675, 0.8897]], "relaxed_in": "r²SCAN", "starting_structure": "a calculated one, made by putting other elements into a structure from the Materials Project or the Crystallography Open Database and relaxing it with the learned potential PET-OMat"}, "ground_state": {"method": "r²SCAN", "program": "our DFT code", "energy_above_hull_meV_per_atom": 62, "magnetic_order": "none"}, "notes_on_the_results": {"notes": ["Part of Nb 4d lies far down, among the s bands, which pull its lower mark down to −9.1 eV, and can pull its centre too, which comes out at −2.99 eV, so neither is given as a value.", "Within 1.5 eV of the Fermi level the density of states, per eV and atom and averaged over about 0.1 eV, is highest (0.80) at −0.25 eV. It stays above half of that from −0.88 to +0.13 eV. Unaveraged, it is under 0.002, as in a gap or a very light band, from about +0.68 to +1.48 eV."]}, "run_times": {"this_property": ["Our DFT code, r²SCAN single point with density of states (12 atoms, 245 k-points, 1,352-point k-mesh for the density of states): 43 s on 16 vCPUs (AMD EPYC)."]}}